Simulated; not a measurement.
{"formula": "KZnSb", "space_group": "P-6m2", "property": "spin–orbit splittings at the band edges", "method": {"name": "r²SCAN with spin–orbit coupling", "program": "dft", "known_error": "In our tests on 11 semiconductors with no atom heavier than tellurium, r²SCAN's split-off energies were typically 5% under the measured ones (in Carrier and Wei, arXiv:cond-mat/0403409), while its gaps are usually too narrow, and its spin splittings have had only one test against measurement (Sakano et al., arXiv:1205.3005)."}, "notes": ["The bands, and so the gap, were made self-consistent with spin–orbit coupling, with no atom moved.", "The remaining notes are on the crystal's structure and ground state.", "A real form can lie above another if it is made at high pressure or temperature. DFT can also misrank two forms, as r²SCAN puts rutile above anatase, and hcp Co above bcc.", "Without spin–orbit coupling, a narrow gap in r²SCAN+rVV10 of a compound of Sb, Te, Hg or Tl can be too wide as well as too narrow.", "With spin–orbit coupling a gap in r²SCAN+rVV10 is usually too narrow, so it needn't be nearer the real one than the gap without."], "values": {"r²SCAN_gap_without_the_coupling_eV": 0.93, "r²SCAN_gap_with_the_coupling_eV": 0.74, "valence_top_at": "A", "conduction_bottom_at": "L", "valence_spin_splitting_meV": 0, "valence_spin_splitting_coefficient_α_eV_Å": "under 0.05", "conduction_spin_splitting_meV": 0, "conduction_spin_splitting_coefficient_α_eV_Å": "under 0.05"}, "structure": {"cell": {"a": 4.493, "c": 5.282}, "sites": [["K", "1a", 0, 0, 0], ["Zn", "1d", "1/3", "2/3", 0.5], ["Sb", "1f", "2/3", "1/3", 0.5]], "relaxed_in": "r²SCAN+rVV10", "starting_structure": "a calculated one from the Materials Project"}, "ground_state": {"method": "r²SCAN+rVV10", "program": "dft", "energy_above_hull_meV_per_atom": 13, "magnetic_order": "none"}, "notes_on_the_results": {"notes": ["Without the coupling, neither edge is a threefold level that lies clear of the other bands, so no split-off energy is given.", "Spins at the valence edge: the band's two branches lie within 1 meV of each other. Near A they have no splitting that is linear in k, or one with a coefficient under 0.05 eV Å.", "Spins at the conduction edge: the band's two branches lie within 1 meV of each other. Near L they have no splitting that is linear in k, or one with a coefficient under 0.05 eV Å. The fit gives about 0.022, which is too small to be resolved here.", "The remaining notes are on the crystal's structure and ground state.", "The crystal lies 13 meV per atom above another structure of this formula, a measured one (COD 7221375) in space group P6_3/mmc."]}, "run_times": {"this_property": ["r²SCAN single point, 2 runs (3 atoms): 6 s (5×5×5 k-mesh) and 8 s (567 k-points) on 4 vCPUs (AMD EPYC).", "r²SCAN single point with band energies, 2 runs (3 atoms, 294 k-points): 7 s (bands at 19 k-points) and 12 s (bands at 115 k-points) on 4 vCPUs (AMD EPYC).", "r²SCAN+SOC single point with band energies (3 atoms, 180 k-points, with a search for the band edges over many further k-points): 16 s on 4 vCPUs (AMD EPYC).", "Together these used 3.3 vCPU-minutes."]}}